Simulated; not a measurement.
{"formula": "NaUO3", "space_group": "Pnma", "property": "a calculation that gave no result", "of": {"calculation": "a slab", "settings": {"faces": 3, "most_electrons": 3000, "hybrid_electrons": 1650, "states": true, "thickness": 12, "hybrid": true}, "face": "(0 1 0)"}, "method": {"name": "a slab, for the crystal as relaxed in r²SCAN+U (U = 1 eV on uranium)", "program": "dft"}, "notes": ["The remaining notes are on the crystal's structure and ground state.", "The ground state's moments on uranium are the spins alone, without the orbital moments that spin–orbit coupling brings. The real moments on uranium, and their order, may be quite different, or they may vanish.", "In our tests on UO₂, CeO₂ and CeF₃, the gap in r²SCAN+U was about 1 to 3 eV too narrow (against the measured gaps in Chen and Kaltsoyannis, J. Phys. Chem. C 126, 11426, 2022; Lukens et al., Chemical Science, 2023; and Itoh et al., Journal of Luminescence, 2009).", "With spin–orbit coupling a gap in r²SCAN+U is usually too narrow, so it needn't be nearer the real one than the gap without.", "r²SCAN+U can choose the wrong magnetic order, or give one to a crystal that really has none."], "structure": {"cell": {"a": 5.914, "b": 8.281, "c": 5.765}, "sites": [["Na", "4c", 0.0353, 0.25, 0.4933], ["U", "4a", 0, 0, 0], ["O", "4c", 0.4641, 0.25, 0.5998], ["O", "8d", 0.1986, 0.5522, 0.6958]], "relaxed_in": "r²SCAN+U (U = 1 eV on uranium)", "starting_structure": "a measured one from the Crystallography Open Database"}, "ground_state": {"method": "r²SCAN+U", "program": "dft", "energy_above_hull_meV_per_atom": 0, "magnetic_order": "antiferromagnetic"}, "notes_on_the_results": {"notes": ["The slab of (0 1 0) gave no values. A run needed more time or memory than it was given."]}, "run_times": {"this_calculation": ["The learned potential PET-OMat, first guess at the structure, which DFT may not use (20 atoms): 9 s on 4 vCPUs (AMD EPYC).", "The learned potential PET-OMat, screening and relaxations of candidate slabs, 3 runs (at most 96 atoms): from 90 s (1 face) to 4.5 min (12 faces) on 16 vCPUs (AMD EPYC), summing to 7.5 min.", "r²SCAN+U single point, with its SCF unconverged (60 atoms, 16 k-points, spin-polarised, cell with vacuum): 33 min on 16 vCPUs (AMD EPYC).", "r²SCAN+U single point, unfinished (60 atoms, 16 k-points, spin-polarised, cell with vacuum): 5.0 h on 32 vCPUs (Intel Xeon).", "r²SCAN+U relaxation in a fixed cell, 6 runs (spin-polarised): from 5.0 min (20 atoms, 60 k-points, 6 steps) to 17 min (40 atoms, 6 k-points, cell with vacuum, 16 steps) on 16 vCPUs, summing to 55 min.", "r²SCAN+U single point, 8 runs (spin-polarised): from 29 s (20 atoms, 60 k-points) to 10 min (60 atoms, 12 k-points, cell with vacuum) on 16 vCPUs, summing to 27 min.", "r²SCAN+U single point with band energies, 2 runs (60 atoms, 12 k-points, bands at 29 k-points, spin-polarised, cell with vacuum): 17 to 21 min each on 16 vCPUs (Intel Xeon).", "r²SCAN+U single point with band energies (20 atoms, 24 k-points, bands at 1 k-point, spin-polarised): 77 s on 4 vCPUs (Intel Xeon).", "HSE06 single point with band energies, 2 runs (20 atoms, 24 k-points, bands at 3 k-points, spin-polarised): 4.3 to 4.7 min each on 16 vCPUs (Intel Xeon).", "PBEsol+U single point, 2 runs (20 atoms, 8 k-points, spin-polarised): 15 to 18 s each on 4 vCPUs (AMD EPYC).", "PBEsol+U search for the lowest filling of the orbitals (20 atoms, 8 k-points, spin-polarised, light settings): 19 s on 4 vCPUs (AMD EPYC).", "HSE06 single point, 2 runs (40 atoms, 6 k-points, spin-polarised, cell with vacuum): 49 to 73 min each on 16 vCPUs (Intel Xeon).", "Together these used 238 vCPU-hours."]}}